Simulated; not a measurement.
{"formula": "Sr2IrPd3Ga4", "space_group": "P-4m2", "property": "Bader charges", "method": {"name": "r²SCAN, with Bader's analysis of the density", "program": "our DFT code", "known_error": "In our tests on over 100 crystals, our DFT code's and VASP's mean charges of an element differed by 0.01 e in the median, and by about 0.3 e at most, in perchlorates, where our DFT code's match a calculation with all the electrons."}, "notes": ["Sites are numbered by element in the order of the structure's list, and are given only where an element's atoms differ by 0.05 e or more.", "A Bader charge is not an oxidation state: in a salt it's usually smaller, and in an alloy it also counts how the atoms share the space.", "Our own script averages the atoms' charges, and gives any maximum of the density on a bond between two like atoms of a non-metal or metalloid to those atoms.", "Electrons between the atoms, as in an electride, count as an atom's unless the density has a maximum there.", "The values leave out spin–orbit coupling."], "structure": {"cell": {"a": 4.349, "c": 10.361}, "sites": [["Sr", "2g", 0, 0.5, 0.2446], ["Ir", "1a", 0, 0, 0], ["Pd", "1b", 0.5, 0.5, 0], ["Pd", "2g", 0, 0.5, 0.6302], ["Ga", "1c", 0.5, 0.5, 0.5], ["Ga", "1d", 0, 0, 0.5], ["Ga", "2g", 0, 0.5, 0.8788]], "relaxed_in": "r²SCAN", "starting_structure": "a calculated one from the Alexandria database"}, "values": {"mean_charges_e": {"Sr": 1.41, "Ir": -1.11, "Pd": -0.91, "Ga": 0.25}, "charges_of_unlike_sites_e": {"Pd1": -0.61, "Pd2": -1.05, "Ga1": 0.22, "Ga2": 0.23, "Ga3": 0.28}, "mean_basin_volumes_Å3": {"Sr": 18.1, "Ir": 24.5, "Pd": 23.1, "Ga": 16.5}}, "ground_state": {"method": "r²SCAN", "program": "our DFT code", "energy_above_hull_meV_per_atom": 20, "magnetic_order": "none"}, "run_times": {"this_property": ["Our DFT code, r²SCAN single point with Bader charges (10 atoms, 432 k-points): 42 s on 4 vCPUs (AMD EPYC)."]}}